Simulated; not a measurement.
{"formula": "Rb3Cd2NiF9", "space_group": "P-3m1", "property": "electric field gradients and quadrupole couplings", "method": {"name": "r²SCAN+U (U = 2.4 eV on Ni)", "program": "our DFT code", "known_error": "In our tests on 74 crystals, none a known magnet or with a U, 83 quadrupole couplings lay typically 10% from the measured ones, but small ones can be far off, and in four salts with nearly degenerate d orbitals Fe's Mössbauer splittings were mostly 1.6 to 3 times too large."}, "notes": ["The gradients are for atoms at rest. Vzz is the tensor's principal value of largest size. A coupling is the size of eQVzz/h, for the isotope's tabulated quadrupole moment Q (Stone, IAEA, INDC(NDS)-0833, 2021). A site's number counts its element's sites in the structure's order.", "The gradient at Ni is less sure than the known error says. In our repeats of gradients over 0.3 × 10²¹ V/m² that passed our other checks, our DFT code's and VASP's sizes differed by over a quarter at 17 of 48 sites of Ni and 12 of 44 of Ir, against 4% of all others.", "The gradients are those of the magnetic state, whose order, uneven filling of the orbitals or slight distortion can give a site a gradient or an asymmetry that the structure's symmetry forbids. Where it makes a site's atoms differ, the largest is given. An NQR line leaves out the hyperfine field of that order, which would split it.", "The remaining notes are on the crystal's structure and ground state.", "In our tests on five chlorides and bromides, the gap in r²SCAN with a U was up to 1.5 eV too narrow. We have tested no fluoride, whose gap may be several eV too narrow.", "r²SCAN+U can choose the wrong magnetic order, or give one to a crystal that really has none."], "structure": {"cell": {"a": 6.066, "c": 7.448}, "sites": [["Rb", "1a", 0, 0, 0], ["Rb", "2d", "1/3", "2/3", 0.333], ["Cd", "2d", "1/3", "2/3", 0.8203], ["Ni", "1b", 0, 0, 0.5], ["F", "3e", 0.5, 0, 0], ["F", "6i", 0.1576, 0.8424, 0.655]], "relaxed_in": "r²SCAN+U (U = 2.4 eV on Ni)", "starting_structure": "a calculated one from the Alexandria database"}, "values": {"sites": {"Rb1": {"Vzz_1e21_V_per_m2": -0.74, "asymmetry": 0.0, "Vzz_axis": "along c", "isotope": "87Rb", "quadrupole_coupling_size_MHz": 2.37, "highest_NQR_line_MHz": 1.19}, "Rb2": {"Vzz_1e21_V_per_m2": 0.47, "asymmetry": 0.0, "Vzz_axis": "along c", "isotope": "87Rb", "quadrupole_coupling_size_MHz": 1.52, "highest_NQR_line_MHz": 0.76}, "Cd": {"Vzz_1e21_V_per_m2": -0.43, "asymmetry": 0.03}, "Ni": {"Vzz_1e21_V_per_m2": 0.017, "asymmetry": 0.09, "isotope": "61Ni", "quadrupole_coupling_size_MHz": 0.068, "highest_NQR_line_MHz": 0.034}, "F1": {"Vzz_1e21_V_per_m2": 8.14, "asymmetry": 0.01}, "F2": {"Vzz_1e21_V_per_m2": 9.48, "asymmetry": 0.0}}}, "ground_state": {"method": "r²SCAN+U", "program": "our DFT code", "energy_above_hull_meV_per_atom": 0, "magnetic_order": "antiferromagnetic"}, "run_times": {"this_property": ["Our DFT code, r²SCAN+U single point with electric field gradients (30 atoms, 72 k-points, spin-polarised): 60 s on 16 vCPUs (Intel Xeon)."]}}